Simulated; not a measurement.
{"formula": "FeTe2", "space_group": "Pnnm", "property": "the gap in a hybrid whose share of exact exchange follows the crystal's screening", "method": {"name": "a dielectric-dependent hybrid, starting from the crystal as relaxed in r²SCAN", "program": "dft", "run_in": "DD-r²SCANH with spin–orbit coupling", "in_general": "DD-r²SCANH is r²SCAN with a share 1/ε∞ of exact exchange at every range. Elements beyond Ni bring spin–orbit coupling, except beside some lanthanides. Zero-point motion, narrowing wide gaps by up to 1 eV, is omitted. Allowing for both, over 39 solids (Riemelmoser et al., 2026, Nat. Commun. 17, 8323) its mean error was 0.1 eV for gaps under 4.5 eV and 0.4 above. HSE06 rivals it only below 2 eV. The DFT code gives the permittivity and the levels, and our own scripts find the band edges among them.", "caveats": ["If this gap lies between the filled and the empty d levels of Fe, a hybrid may overstate it, since in pyrite HSE06 sets such levels over 1 eV farther apart than GW does (Zhang and Jiang, 2021, Front. Chem. 9, 747972).", "This hybrid has no fitted number, but its authors chose r²SCAN as its base by agreement with measured band gaps, and this crystal may have been among those compared."]}, "notes": ["The DFT code calculated the crystal as relaxed in r²SCAN, with no atom moved, in the dielectric-dependent hybrid DD-r²SCANH, which here is r²SCAN with 5.0% exact exchange at every range.", "If this gap lies between the filled and the empty d levels of Fe, a hybrid may overstate it, since in pyrite HSE06 sets such levels over 1 eV farther apart than GW does (Zhang and Jiang, 2021, Front. Chem. 9, 747972)."], "values": {"band_gap_by_DD-r²SCANH_in_eV": 0.75, "excess_of_the_least_direct_gap_over_the_band_gap_by_DD-r²SCANH_in_eV": 0.47, "electronic_permittivity_by_r²SCAN": 20.01}, "structure": {"cell": {"a": 5.246, "b": 6.246, "c": 3.88}, "sites": [["Fe", "2a", 0, 0, 0], ["Te", "4g", 0.2241, 0.363, 0]], "relaxed_in": "r²SCAN", "starting_structure": "a calculated one from the Materials Project"}, "notes_on_the_results": {"notes": ["That share is the inverse of the electronic permittivity, which by perturbation theory in r²SCAN is 20.0, the mean of the principal values 17.2, 20.3 and 22.5.", "Band gap in DD-r²SCANH, with spin–orbit coupling: 0.75 eV, indirect, from a point near k = (0.31, 0, 0) to the zone-boundary point k = (0, 0.5, 0.5). The least direct gap is 1.22 eV, at a point near k = (0.2, 0, 0). Without the coupling the band gap is 0.78 eV. Here k is in the reciprocal axes of the conventional cell."]}, "run_times": {"this_calculation": ["r²SCAN DFPT permittivity and Born charges with their ground state (6 atoms, 200 k-points, further k-points of its own for the field's response): 18 s on 16 vCPUs (AMD EPYC).", "r²SCAN-based global hybrid single point, 2 runs (6 atoms, 175 k-points): 21 to 24 s each on 16 vCPUs (AMD EPYC).", "r²SCAN-based global hybrid single point with band energies (6 atoms, 175 k-points, bands at 12 k-points): 93 s on 16 vCPUs (AMD EPYC).", "r²SCAN+SOC single point with band energies (6 atoms, 90 k-points, with a search for the band edges over many further k-points): 5 s on 16 vCPUs (AMD EPYC).", "r²SCAN-based global hybrid+SOC single point (6 atoms, 175 k-points): 3.1 min on 16 vCPUs (AMD EPYC).", "r²SCAN-based global hybrid+SOC single point with band energies (6 atoms, 175 k-points, bands at 3 k-points): 8.4 min on 16 vCPUs (Intel Xeon).", "Together these used 3.8 vCPU-hours."]}}